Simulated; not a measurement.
{"film": "amorphous In–Ga–Zn oxide (In:Ga:Zn = 1:2:1)", "defect": "one added H", "method": "Plane-wave PAW DFT in VASP 6.6.1, with the potentials In_d, Ga_d_GW, Zn, O and H, at 450 eV, in a periodic amorphous cell of about 72 metal atoms, made self-consistent at the one k-point (¼, ¼, ¼). Each run begins with a rough one in PBEsol, which in a charged cell gives a BRMIX warning, as it starts from neutral atoms. Every run is a single point at a structure that r²SCAN relaxed in our DFT code, in a cell that a learned potential had quenched. A defect's structure is a minimum from a search about one site. It needn't be the lowest there, nor its charge the stable one. The cell has one defect for about 100 O, and a uniform background cancels any charge. Its O are matched to the perfect film's by the least movement, which also names any vacant site, and a distance from the defect is from the nearest of that site and its H. r²SCAN and LAK are meta-GGAs, and HSE06 is a screened hybrid. A quadrupole coupling, as NMR sees it, is C_Q = eQV_zz/h, where V_zz is the largest principal value in size of the electric field gradient at the nucleus, with the atoms at rest and no spin. η is that tensor's asymmetry, from 0 to 1, and near 1 the sign of C_Q means little. Q is 2.85783 for ²H, −25.58 for ¹⁷O, 772 for ¹¹⁵In, 107 for ⁷¹Ga and 122 for ⁶⁷Zn, in mb (Pyykkö, Mol. Phys. 116, 1328, 2018), the last good to 8%. The cores are frozen, so their polarisation is left out. The atoms described are any H, any hydroxyl's O, the nearest metal to any H on metal and, where electrons are trapped, the nearby metal or pair of metals whose spheres gain most s electrons in r²SCAN. Beside an H, those must also match the metals that hold the electrons in our DFT code. If that leaves no O or no metal, the most changed one is added, which is that within 4 Å whose 1s level the defect moves most, up or down. In, Ga and Zn count as bonded to O within 2.65, 2.35 and 2.5 Å, and to H within 2.45, 2.2 and 2.25, and H to O within 1.3.", "film's_making": "The film is modelled by 8 cubic, periodic and stoichiometric cells of 171 atoms, with no surface and no hydrogen of their own. A learned potential cooled each from a melt, at 10 K/ps from 1,900 to 700 K, at no pressure. r²SCAN relaxed the cells to zero pressure, though a cube keeps a shear stress of about 1 GPa, and aged them: it put a vacancy (neutral, and +2) or a proton at each O, or a hydride beside each metal atom, relaxed, undid that and relaxed again, and kept any form that was over 0.04 eV lower with no O–O or metal–metal bond. A wider search can still find lower ones. A sputtered or ALD film isn't made so, and its structure may differ.", "known_errors": "Against PySCF's r²SCAN with all electrons in 11 small molecules, the gradients at In, Ga and Zn were on average 10 to 12% too small with the usual potentials, and 2 to 4% with semicore ones, which free the next s and p shells. With either they were about 4% too small at O, and 3% too large at H. In four cells of amorphous InGaZnO₄, semicore potentials raised In's by 10%, Ga's by 9% and Zn's by 4%. No value here is corrected for that. In five defects' cells with the usual potentials, a cutoff of 600 eV or four k-points moved an element's in r²SCAN by under 1% on average. No larger cell was tried, and no second code has repeated a film.", "lab_check": "Against seven measured couplings of Zn, Ga and O in crystalline oxides and hydroxides, r²SCAN's median miss was 20%, which misses our bar of 15%, LAK's 20% and HSE06's 18%. r²SCAN's were 20 to 26% too small at three Ga, 43% at the one Zn, and up to 17% too large at three O. With semicore potentials, which we tried afterwards, its median miss was 18%. We found none at In or H, or in a film.", "series": "Quadrupole couplings: added H atoms in amorphous In–Ga–Zn oxide (In:Ga:Zn = 1:2:1)", "cell": {"name": "cell 7, site 73", "atoms_with_no_defect": "In18 Ga36 Zn18 O99", "side_Å": 12.81, "film's_density_g/cm³": 5.66}, "charge": "−1", "hydrogen_is": "H on metal", "atoms_within_4_Å_of_the_defect_or_described_below,_by_their_numbers_in_this_cell,_xyz_in_Å": "H 171: 0.00 0.00 0.00; In 8: 0.70 1.49 -0.58; Ga 22: -1.56 -0.65 -0.63; O 137: -0.94 -1.85 0.69; O 138: -0.98 0.40 -2.25; Ga 31: 0.23 -1.48 2.06; O 128: 1.84 1.44 1.55; O 73: -0.95 2.80 -0.14; O 124: -0.24 0.03 2.95; O 123: -2.91 0.59 -0.20; O 153: 1.88 0.68 -2.23; O 85: 2.01 -1.54 1.64; Zn 66: 0.56 -0.58 -3.03; O 166: 0.37 -2.36 -2.32; Ga 52: -2.54 2.16 0.67; O 149: -2.42 -2.02 -1.54; Ga 24: 3.19 -0.05 1.94; O 154: 1.66 3.33 -0.42; Zn 60: 3.53 0.10 -1.33; O 169: -3.02 -0.70 2.38; Zn 67: -2.31 -2.49 2.02", "about_this_form": ["This form came from a search for H on metal, which usually isn't the lowest at this charge: in r²SCAN a hydroxyl beside a metal–metal bond is often lower.", "The film doesn't go back once this defect is undone, so its changes include a lasting rearrangement."], "nuclei": [{"nucleus": "²H of atom 171", "is": "an H on metal", "neighbours_(and_how_many_O_each_metal_has)": "In at 1.75 Å (5 O), Ga at 1.81 Å (4 O); nearest O at 2.19 and 2.49 Å", "C_Q_MHz": {"r²SCAN": 0.063, "LAK": 0.066, "HSE06": 0.064}, "η": {"r²SCAN": 0.47, "LAK": 0.47, "HSE06": 0.47}}, {"nucleus": "¹⁷O of atom 137", "is": "the most changed O within 4 Å", "neighbours_(and_how_many_O_each_metal_has)": "Ga at 1.84 Å (4 O), Ga at 1.89 Å (4 O), Zn at 2.01 Å (4 O); H at 2.19 Å", "from_the_defect_Å": 2.19, "in_the_perfect_film": "Ga at 1.82 Å (4 O), Ga at 1.88 Å (4 O), In at 2.15 Å (5 O)", "moved_from_there_Å": 1.43, "in_the_perfect_film_in_r²SCAN": {"C_Q_MHz": 6.37, "η": 0.41}, "C_Q_MHz": {"r²SCAN": -4.78, "LAK": -4.55, "HSE06": -4.96}, "η": {"r²SCAN": 0.61, "LAK": 0.56, "HSE06": 0.61}}, {"nucleus": "¹¹⁵In of atom 8", "is": "the nearest metal to an H on metal", "neighbours": "O at 2.08, 2.15, 2.19, 2.42 and 2.61 Å; H at 1.75 Å; nearest metal Ga at 2.99 Å", "from_the_defect_Å": 1.75, "in_the_perfect_film": "O at 2.15, 2.15, 2.15, 2.20 and 2.22 Å; nearest metal Ga at 2.97 Å", "moved_from_there_Å": 0.42, "in_the_perfect_film_in_r²SCAN": {"C_Q_MHz": -161, "η": 0.83}, "C_Q_MHz": {"r²SCAN": -412, "LAK": -409, "HSE06": -433}, "η": {"r²SCAN": 0.77, "LAK": 0.77, "HSE06": 0.77}}], "other_atoms_within_4_Å": {"columns": "the atom (and its neighbours), its distance from the defect in Å, C_Q in MHz in the perfect film in r²SCAN, the same here in r²SCAN, LAK and HSE06, and η here in r²SCAN", "rows": ["Ga 22 (4 O and 1 H, was 4 O) 1.81 10.6 18.2 18.3 18.8 0.35", "O 138 (InGa2Zn, was Ga2Zn) 2.49 3.58 -4.63 -4.42 -4.78 0.69", "Ga 31 (4 O) 2.55 -20.5 19.0 19.1 19.7 0.09", "O 128 (In2Ga2) 2.81 -2.00 -1.82 -1.68 -1.97 0.27", "O 73 (InGa3) 2.96 2.38 -2.25 -2.13 -2.31 0.65", "O 124 (In2Ga) 2.96 5.23 4.79 4.37 5.06 0.38", "O 123 (Ga2Zn) 2.97 5.83 6.56 6.22 6.71 0.17", "O 153 (In2Zn2) 3.00 -1.88 -2.01 -1.91 -2.06 0.21", "O 85 (Ga2Zn) 3.02 4.79 5.47 5.07 5.68 0.40", "Zn 66 (4 O) 3.14 17.1 13.5 13.7 -13.9 0.99", "O 166 (Ga2Zn) 3.33 5.43 5.75 5.32 5.93 0.31", "Ga 52 (4 O, was 5 O) 3.40 -22.1 18.3 18.4 19.0 0.82", "O 149 (Ga2Zn) 3.51 5.65 6.10 5.68 6.29 0.40", "Ga 24 (5 O) 3.73 -9.8 10.2 10.3 10.5 0.03", "O 154 (InGa2) 3.74 3.69 3.91 3.67 4.03 0.70", "Zn 60 (4 O) 3.77 22.3 25.2 25.7 25.7 0.58", "O 169 (InGaZn) 3.91 5.20 5.90 5.60 6.04 0.09", "Zn 67 (4 O) 3.95 -22.5 -22.8 -23.1 -23.6 0.79"]}, "run_times": ["r²SCAN ground state, with core levels and field gradients, in VASP, 2 runs (171 to 172 atoms): 551 to 662 s each on 16 vCPUs (AMD EPYC).", "LAK ground state, with core levels and field gradients, in VASP (172 atoms): 921 s on 16 vCPUs (AMD EPYC).", "HSE06 ground state, with core levels and field gradients, in VASP (172 atoms): 3,385 s on 16 vCPUs (Intel Xeon)."]}